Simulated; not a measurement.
{"formula": "CaAgZn2F8", "space_group": "I-4m2", "property": "a calculation that gave no result", "of": {"calculation": "magnetocrystalline anisotropy", "settings": {"functional": "r2SCAN", "self-consistent": false}}, "method": {"name": "magnetocrystalline anisotropy, for the crystal as relaxed in r²SCAN", "program": "dft"}, "notes": ["The remaining notes are on the crystal's structure and ground state.", "r²SCAN can choose the wrong magnetic order, or give one to a crystal that really has none."], "caution": "The crystal's structure or ground state is in some doubt; see the notes after the results.", "structure": {"cell": {"a": 7.02, "c": 6.968}, "sites": [["Ag", "2a", 0, 0, 0], ["Ca", "2c", 0, 0.5, 0.25], ["Zn", "2b", 0, 0, 0.5], ["Zn", "2d", 0, 0.5, 0.75], ["F", "8i", 0.1926, 0, 0.687], ["F", "8i", 0.3085, 0, 0.0552]], "relaxed_in": "r²SCAN", "starting_structure": "a calculated one from the Alexandria database"}, "ground_state": {"method": "r²SCAN", "program": "dft", "energy_above_hull_meV_per_atom": 127, "magnetic_order": "antiferromagnetic"}, "notes_on_the_results": {"notes": ["The anisotropy is not settled, since the spins' response to spin–orbit coupling could not be solved in second variation. Self-consistent runs, which don't need that response, weren't made.", "The remaining notes are on the crystal's structure and ground state.", "Without a U, the gap in r²SCAN of a compound with moments on an open d shell can be several times too narrow."]}, "run_times": {"this_calculation": ["r²SCAN single point with force-theorem magnetic anisotropy, stopped by an error (24 atoms, 63 k-points, spin-polarised): 82 s on 16 vCPUs (AMD EPYC).", "r²SCAN single point (24 atoms, 63 k-points, spin-polarised): 37 s on 16 vCPUs (AMD EPYC).", "pymatgen, Ewald sums of magnetic dipoles: 1 s on 4 vCPUs (AMD EPYC).", "Together these used 32 vCPU-minutes."]}}